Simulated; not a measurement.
{"formula": "CrPS", "space_group": "P2_13", "property": "magnetocrystalline anisotropy and orbital moments", "method": {"name": "r²SCAN with spin–orbit coupling, by second variation with a local stand-in for r²SCAN's exchange–correlation kernel in the spins' response", "program": "dft", "known_error": "We haven't tested its orbital moments against measurements."}, "notes": ["The crystal and its order are cubic, so to second order in the coupling no direction is favoured. The fourth-order constant that is left isn't calculated.", "Orbital moments are means over a site's atoms, within atomic spheres, in second variation, and positive where parallel to the atom's spin.", "The finest k-mesh has 54 points, with 114 empty bands and a smearing of 0.05 eV.", "The remaining notes are on the crystal's structure and ground state.", "r²SCAN can choose the wrong magnetic order, or give one to a crystal that really has none."], "caution": "The crystal's structure or ground state is in some doubt; see the notes after the results.", "values": {"anisotropy_constant_MJ_per_m3": null, "spin_magnetisation_T": 0.71, "orbital_moments_μB": {"spins along a": {"Cr": -0.016}}}, "structure": {"cell": {"a": 5.815}, "sites": [["Cr", "4a", 0.0014, 0.0014, 0.0014], ["P", "4a", 0.6078, 0.6078, 0.6078], ["S", "4a", 0.3942, 0.3942, 0.3942]], "relaxed_in": "r²SCAN", "starting_structure": "a calculated one from the Alexandria database"}, "ground_state": {"method": "r²SCAN", "program": "dft", "energy_above_hull_meV_per_atom": 76, "magnetic_order": "ferromagnetic"}, "notes_on_the_results": {"notes": ["Spin–orbit coupling is added to the collinear state by second variation. In r²SCAN the spin moments within atomic spheres are Cr 2.81, P −0.11, S −0.04 μB. Without spin–orbit coupling, and on a rough k-mesh, the gap is about 1.7 eV.", "The remaining notes are on the crystal's structure and ground state.", "Without a U, the gap in r²SCAN of a compound with moments on an open d shell can be several times too narrow."]}, "run_times": {"this_property": ["r²SCAN single point with force-theorem magnetic anisotropy (12 atoms, 54 k-points, spin-polarised): 47 s on 4 vCPUs (Intel Xeon)."]}}